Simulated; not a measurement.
{"property": "XPS core-level shifts at a defect", "host": "wurtzite GaN", "formula": "GaN", "space_group": "P6_3mc", "defect": "B on a site of Ga next to O on a site of N", "symbol": "B_Ga–O_N(+1)", "charge": 1, "series": ["Core-level shifts of O in wurtzite GaN", "Core-level shifts of B in wurtzite GaN", "Core-level shifts of the host's atoms around a guest on a site of Ga next to O on a site of N in wurtzite GaN"], "method": "Every value is calculated by DFT, and not measured, in the plane-wave PAW program VASP 6.6.1. The cell has 156 sites, on a lattice from r²SCAN in our DFT code, with one mean-value k-point, a cutoff of 410 eV, a finer grid for the density than usual and the PAW files B_GW, Ga_d_GW, N and O. The start is the lowest state of this charge in an earlier search of many sites, shapes and spins, in r²SCAN and HSE06. Its relaxation is in the meta-GGA r²SCAN, as a closed shell. That state's bonds, charges and core levels are used to choose at most three atoms, within 5.5 Å of the defect. On that structure, r²SCAN, the screened hybrid HSE06 and the GGA PBEsol give each one's binding energy as the difference of two total energies (ΔSCF), without and with a whole core hole. Its electron leaves the cell, the valence electrons relax, and the atoms and the other core electrons are held. The hole has no spin, and there is no spin–orbit coupling. Such an energy holds a constant of the PAW file, so only its shift is given, from a reference in the same supercell. Our own code aligns each cell with the perfect one by its far atoms' core levels, and takes out the potential of a charged defect's images, as Kumagai and Oba's point charges (Phys. Rev. B 89, 195205) in the crystal's calculated static permittivity. Bader charges are from critic2, with the smooth valence density summed in the whole density's basins, so they can differ from all-electron ones. The warm-ups start from neutral atoms' density, which in a charged cell draws a harmless warning from VASP's mixer (BRMIX).", "definitions": "A positive shift is to a higher binding energy. It's that between two peaks of one sample, with one Fermi level, in the limit of few defects. A defect that moves the Fermi level also moves all the peaks together, which isn't counted. A charged defect's own potential is counted, with no screening by free carriers or by a nearby defect of the other sign. The initial-state part is from the Kohn–Sham core level in the ground state, and the screening part is the rest, which is negative where the electrons screen the hole better than at the reference. The final state is the one that an SCF with a closed shell reached, and there are no satellites, widths or intensities. Few atoms lie beside a dilute defect, so a shift doesn't show that its peak could be seen. A small v is a vacancy.", "lab_check": "This method missed its lab check, whose mark was a mean miss of 25%. On 36 shifts of a host's atom with one or two known bonds changed, r²SCAN's mean miss was 0.63 eV, or 56% of the measured shifts' mean size (59% in HSE06 and 52% in PBEsol). Of the 34 that were measured at 0.3 eV or more, it gave 33 the right sign and 1 almost no shift, but it gave the smaller shift of Si–H in silicon the wrong sign. All are lines of O, C, Si, Ge or As, so no metal's line was checked, and none was measured at a lone defect in a bulk crystal. They are of the same bond at a surface, at an interface or in a film, where its strain, screening and charge differ. Our shift was too large in 13 of the 14 where our defect was charged (mostly O–H), and too small in 15 of the 22 where it was neutral. On 6 shifts between two forms of a guest, mostly in heavily doped or implanted samples, r²SCAN's mean miss was 2.55 eV (89%), with every sign right. Most of that miss is from two shifts in SiO₂ between forms of opposite charge, which it made about 2.5 times too large.", "known_error": "In our tests in r²SCAN, a cell about twice as large moved 35 shifts at 16 charged defects by a mean 0.02 eV (1.5% of their mean size) and at most 0.08, and 12 shifts at 6 neutral ones by a mean 0.04 eV (6%) and at most 0.15, at a deep defect in silicon. A cutoff of 600 eV with harder PAW files for the light elements moved 20 shifts by a mean 0.01 eV (0.7%). Like atoms' core levels in the perfect cells differ by up to 0.04 eV, and mostly by under 0.01, so a shift of under 0.1 eV means little. Searching 61 defects again, with three times the random moves, found a lower state at 7 of their 183 stable charges (4%).", "notes": ["In our test on one pair of gas molecules, the frozen core of this PAW file for B made the B 1s shift 7% larger than all-electron ΔSCF's in PySCF."], "lines": [{"line": "O 1s", "atom": "O1", "which": "the defect's own O", "neighbours_in_r²SCAN": "3 Ga at 1.92 to 1.93 Å", "Bader_charge_in_r²SCAN_e": -1.3, "against": "the line of O_N(+1) in the same crystal", "shift_eV": {"r²SCAN": -0.86, "HSE06": -0.9, "PBEsol": -0.82}, "agreement_between_methods": "The three methods agree on the sign. They span 0.08 eV, or 9% of their mean size.", "parts_in_r²SCAN_eV": {"initial_state": -1.04, "screening": 0.18}, "alignment_and_images_included_in_r²SCAN_eV": -0.07, "reference_sites_in_r²SCAN": [{"neighbours": "4 Ga at 2.03 to 2.04 Å", "Bader_charge_e": -1.32}]}, {"line": "B 1s", "atom": "B2", "which": "the defect's own B", "neighbours_in_r²SCAN": "3 N at 1.53 to 1.54 Å", "Bader_charge_in_r²SCAN_e": 2.2, "against": "the line of B_Ga(0) in the same crystal", "shift_eV": {"r²SCAN": 0.44, "HSE06": 0.51, "PBEsol": 0.35}, "agreement_between_methods": "The three methods agree on the sign. They span 0.16 eV, or 37% of their mean size.", "parts_in_r²SCAN_eV": {"initial_state": 0.37, "screening": 0.07}, "alignment_and_images_included_in_r²SCAN_eV": 0.32, "reference_sites_in_r²SCAN": [{"neighbours": "4 N at 1.66 to 1.68 Å", "Bader_charge_e": 2.17}]}, {"line": "N 1s", "atom": "N4", "which": "the N whose bonds the defect changes most, or one of several such, which is on or near a site of its own, 1.5 Å from the nearest part of the defect", "neighbours_in_r²SCAN": "1 B at 1.53 Å and 3 Ga at 2.03 Å", "Bader_charge_in_r²SCAN_e": -1.82, "against": "the line of N in the perfect crystal", "shift_eV": {"r²SCAN": 0.91, "HSE06": 0.92, "PBEsol": 0.85}, "agreement_between_methods": "The three methods agree on the sign. They span 0.07 eV, or 8% of their mean size.", "parts_in_r²SCAN_eV": {"initial_state": 0.84, "screening": 0.07}, "alignment_and_images_included_in_r²SCAN_eV": 0.26, "reference_sites_in_r²SCAN": [{"neighbours": "4 Ga at 1.95 Å", "Bader_charge_e": -1.61}]}], "structure_in_r²SCAN": {"shape": "One O lies on a 4-fold site of N, with 3 Ga at 1.92 to 1.93 Å. One B lies 0.50 Å from a 4-fold site of Ga, with 3 N at 1.53 to 1.54 Å. Those two atoms are 2.67 Å apart.", "largest_force_eV_per_Å": 0.03, "triplet_above_the_closed_shell_at_this_structure_and_k_point_eV": 3.1, "nearest_and_most_shifted_atoms": {"columns": "atom, x, y and z (Å from the defect's middle), Bader charge (e), and initial-state shift (eV; B 1s, Ga 2p, N 1s and O 1s) from its own site in the perfect crystal, or for one of the defect's own atoms from its reference", "rows": ["O1 -0.001 1.259 -0.441 -1.30 -1.04", "B2 0.001 -1.259 0.442 +2.20 +0.37", "N3 1.321 -1.630 -0.233 -1.82 +0.84", "N4 -1.319 -1.629 -0.231 -1.82 +0.84", "N5 0.003 -0.893 1.933 -1.81 +0.81", "Ga6 -1.618 2.026 0.259 +1.67 +0.46", "Ga7 1.617 2.028 0.255 +1.67 +0.46", "Ga8 -0.005 1.099 -2.366 +1.68 +0.46", "Ga9 1.569 -3.574 0.296 +1.61 +0.53", "Ga10 -1.563 -3.576 0.298 +1.61 +0.53", "Ga11 -1.589 -1.726 2.828 +1.61 +0.46", "Ga12 1.594 -1.727 2.828 +1.61 +0.46", "N13 -1.592 3.843 -0.378 -1.61 +0.27", "N14 1.597 3.849 -0.378 -1.61 +0.28", "N15 1.596 1.993 -2.955 -1.61 +0.31", "N16 -1.604 1.992 -2.959 -1.61 +0.31", "Ga17 -3.082 -0.771 0.302 +1.62 +0.55", "Ga18 3.086 -0.772 0.299 +1.62 +0.54", "Ga19 -1.528 -1.678 -2.254 +1.61 +0.53", "Ga20 1.527 -1.680 -2.257 +1.61 +0.53", "Ga21 0.001 0.996 2.753 +1.62 +0.66"]}, "references": {"B_Ga(0)": "One B lies on a 4-fold site of Ga, with 4 N at 1.66 to 1.68 Å.", "O_N(+1)": "One O lies on a 4-fold site of N, with 4 Ga at 2.03 to 2.04 Å."}, "primitive_cell_Å": ["3.1839 0.0000 0.0000", "-1.5920 2.7574 0.0000", "0.0000 0.0000 5.1846"], "supercell_matrix": [[3, -1, 1], [-2, -3, 2], [1, -2, -2]], "nearest_image_Å": 12.6}, "run_times": ["r²SCAN relaxation in VASP, with core levels and a triplet's single point, 3 runs (156 atoms): 773 to 1,542 s each on 16 vCPUs (AMD EPYC, Intel Xeon).", "r²SCAN relaxation of the perfect cell in VASP, with core levels (156 atoms): 701 s on 16 vCPUs (AMD EPYC).", "r²SCAN single point in VASP, and its Bader charges in critic2, 4 runs (156 atoms): 484 to 937 s each on 16 vCPUs (AMD EPYC, Intel Xeon).", "r²SCAN single points without a core hole and with each, in VASP, from a semilocal warm-up, 4 runs (156 atoms): 958 to 2,114 s each on 16 vCPUs (AMD EPYC).", "HSE06 single point without a core hole, in VASP, from a semilocal warm-up, 4 runs (156 atoms): 2,531 to 3,015 s each on 16 vCPUs (AMD EPYC).", "HSE06 single point with a core hole, in VASP, from a semilocal warm-up, 6 runs (156 atoms): 1,786 to 3,737 s each on 16 vCPUs (AMD EPYC, Intel Xeon).", "PBEsol single points without a core hole and with each, in VASP, from a semilocal warm-up, 4 runs (156 atoms): 486 to 817 s each on 16 vCPUs (AMD EPYC).", "PBEsol single point without a core hole, in VASP, from a semilocal warm-up (156 atoms): 181 s on 16 vCPUs (Intel Xeon)."]}